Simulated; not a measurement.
{"formula": "ZrTiMoO6", "space_group": "Pc", "property": "magnetic ordering temperature, exchange couplings and magnons", "method": {"name": "r²SCAN+U (U = 1.4 eV on Ti and 2.7 eV on Mo) fit to collinear orders' energies, with a classical Monte Carlo", "program": "The DFT code and UppASD 6.0.2", "known_error": "On oxides and fluorides with a U it was mostly too low, and came within a quarter of the measured ordering temperature for 7 of 9 in our first test but only 1 of 11 in a second, where it gave 0.1 to 2 times the measured one, and it was far too high for a ferromagnetic iodide."}, "notes": ["These values belong to the calculated collinear order, which may well not be the real one, and another order would have others.", "The couplings are from the energies of collinear orders, with the relaxed crystal held. 14 runs were made, in cells of up to 72 atoms. The k-meshes have 12 to 24 points.", "The model leaves out anisotropy, which can hold a collinear order against a small gain.", "The Curie–Weiss temperature is much rougher than an ordering temperature, and can have the wrong sign where couplings compete.", "A coupling's neighbours are the number of such pairs that an atom of its first site has, on average.", "With the same couplings, quantum spins S would have mean-field and Curie–Weiss temperatures (S + 1)/S times as large as these classical ones.", "With a U the couplings and magnons may still be too strong. Classical spins order too low, which can hide that in the temperature.", "The remaining notes are on the crystal's structure and ground state.", "The gap in r²SCAN+U may be too narrow, but a U on Mo or W can also open a gap in a crystal that is really a metal.", "r²SCAN+U can choose the wrong magnetic order, or give one to a crystal that really has none.", "With a U, an order of the d orbitals can distort a crystal far more than it really does."], "caution": "Some of these results are doubtful; see the notes after them.", "values": {"curie_temperature_K": null, "mean_field_temperature_K": null, "curie_weiss_temperature_K": 9.6, "model_keeps_the_order": false, "magnon_bandwidth_meV": null, "mean_spins_with_what_they_induce_μB": {"Mo": 2.0}, "chief_couplings": [{"pair": "Mo–Mo", "distance_Å": 4.72, "neighbours": 2, "J_meV": 0.8}, {"pair": "Mo–Mo", "distance_Å": 4.72, "neighbours": 2, "J_meV": 0.79}, {"pair": "Mo–Mo", "distance_Å": 5.73, "neighbours": 2, "J_meV": 0.15}, {"pair": "Mo–Mo", "distance_Å": 5.75, "neighbours": 2, "J_meV": 0.27}, {"pair": "Mo–Mo", "distance_Å": 5.79, "neighbours": 2, "J_meV": 0.26}, {"pair": "Mo–Mo", "distance_Å": 6.68, "neighbours": 2, "J_meV": -1.04}]}, "structure": {"cell": {"a": 4.721, "b": 4.727, "c": 10.459, "beta": 116.15}, "sites": [["Zr", "2a", 0, 0.2488, 0], ["Ti", "2a", 0.3245, 0.2521, 0.3345], ["Mo", "2a", 0.6658, 0.2478, 0.6679], ["O", "2a", 0.0399, 0.0386, 0.8341], ["O", "2a", 0.3046, 0.4444, 0.4929], ["O", "2a", 0.3718, 0.0534, 0.1754], ["O", "2a", 0.6278, 0.4473, 0.8291], ["O", "2a", 0.6852, 0.069, 0.4979], ["O", "2a", 0.979, 0.447, 0.1764]], "relaxed_in": "r²SCAN+U (U = 1.4 eV on Ti and 2.7 eV on Mo)", "starting_structure": "a calculated one from the Alexandria database"}, "ground_state": {"method": "r²SCAN+U", "program": "dft", "energy_above_hull_meV_per_atom": 61, "magnetic_order": "ferromagnetic", "kind_of_order_is_decided_in_this_method": false}, "notes_on_the_results": {"notes": ["They are fitted to E = −Σ J e·e over pairs of unit vectors, so a positive J favours parallel spins. There are 7 couplings, out to 6.7 Å, which take in those of longer bonds. Of the couplings, 1 is too small to tell from none, and taken as none. The fit has no separate term for one bond within that reach, at 6.68 Å, so its coupling is either missing or taken in by others. The fit misses the energies by 0.02 meV per spin, where those energies span 4.2 meV per spin. One of the orders lies 0.15 meV per spin below the calculated order.", "All of one atom's couplings add up to: Mo +2.47 meV.", "Cooled in UppASD, the model ends in a spiral or canted state, 0.22 meV per spin below this order. That gain is 15.1% of the cooled state's energy. In that state the Mo–Mo pairs at 4.72 Å that are parallel in this order have a mean cosine of +0.43, and the Mo–Mo pairs at 6.68 Å that are parallel in this order have a mean cosine of −0.51.", "In a classical Monte Carlo (UppASD) the cooled state orders at 4.0 K, against 11 K in mean field. Since that state isn't the collinear order that was calculated, neither of its temperatures is given as a value.", "The remaining notes are on the crystal's structure and ground state.", "The crystal's relaxation began in space group P4_2nm with 18 atoms in the primitive cell, and didn't keep that symmetry.", "The gap depends on the magnetic order: on the k-points of the final runs in r²SCAN+U, an order with opposed spins at +1.4 meV per Mo has a gap about 0.4 eV wider than the given order's."]}, "run_times": {"this_property": ["r²SCAN+U single point, 14 runs (spin-polarised): from 18 s (36 atoms, 24 k-points) to 75 s (72 atoms, 16 k-points) on 16 vCPUs (AMD EPYC), summing to 9.8 min.", "UppASD, classical Heisenberg Monte Carlo temperature scan with the model's ground state (4 spins and 24 couplings per cell, supercells of some thousands of spins): 17 s on 16 vCPUs (Intel Xeon).", "Together these used 2.7 vCPU-hours."]}}